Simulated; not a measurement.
{"formula": "Tl3MnCl5", "space_group": "I4/mcm", "property": "Bader charges", "method": {"name": "r²SCAN+U+rVV10 (U = 1.7 eV on Mn), with Bader's analysis of the density", "program": "our DFT code", "known_error": "In our tests on over 100 crystals, our DFT code's and VASP's mean charges of an element differed by 0.01 e in the median, and by about 0.3 e at most, in perchlorates, where our DFT code's match a calculation with all the electrons."}, "notes": ["A Bader charge is not an oxidation state: in a salt it's usually smaller, and in an alloy it also counts how the atoms share the space.", "Our own script averages the atoms' charges, and gives any maximum of the density on a bond between two like atoms of a non-metal or metalloid to those atoms.", "The values leave out spin–orbit coupling.", "The remaining notes are on the crystal's structure and ground state.", "In our tests on five chlorides and bromides, the gap in r²SCAN with a U was up to 1.5 eV too narrow.", "With spin–orbit coupling a gap in r²SCAN+U+rVV10 is usually too narrow, so it needn't be nearer the real one than the gap without.", "r²SCAN+U+rVV10 can choose the wrong magnetic order, or give one to a crystal that really has none."], "structure": {"cell": {"a": 8.175, "c": 14.925}, "sites": [["Tl", "4a", 0, 0, 0.25], ["Tl", "8h", 0.1542, 0.6542, 0], ["Mn", "4b", 0, 0.5, 0.25], ["Cl", "4c", 0, 0, 0], ["Cl", "16l", 0.161, 0.661, 0.347]], "relaxed_in": "r²SCAN+U+rVV10 (U = 1.7 eV on Mn)", "starting_structure": "a calculated one from the Alexandria database"}, "values": {"mean_charges_e": {"Tl": 0.75, "Mn": 1.39, "Cl": -0.73}, "mean_basin_volumes_Å3": {"Tl": 29.2, "Mn": 13.3, "Cl": 29.7}}, "ground_state": {"method": "r²SCAN+U+rVV10", "program": "our DFT code", "energy_above_hull_meV_per_atom": 27, "magnetic_order": "antiferromagnetic"}, "run_times": {"this_property": ["Our DFT code, r²SCAN+U+rVV10 single point with Bader charges (18 atoms, 75 k-points, spin-polarised): 59 s on 16 vCPUs (Intel Xeon)."]}}